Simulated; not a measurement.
{"material": "amorphous SiO₂/largely crystalline HfO₂ with an oxide layer of 50% Na and 50% Zr", "family": "dipole layers between amorphous silica and largely crystalline hafnia", "design": {"dopant": "Zr", "codopant": "Na", "share": 50}, "added_cations_1e14_per_cm2": {"Na": 3.63, "Zr": 3.63}, "method": "Learned potentials made this structure. NEP89 quenched the two films, and PET-MAD relaxed them, and then, with every mass set to 25 u, melted the middle of the stack at 5000 K, held it at 3200 K for 4.5 ps, cooled it to 1400 K in 9 ps and then to 100 K, and relaxed it. r²SCAN at 500 eV (PAW, Γ point, dipole correction) then relaxed it for up to 12 steps, towards 0.12 eV/Å. Atoms tagged 0 stayed where the potentials put them, and those tagged 2 moved as one body. The undoped stacks' and crystalline oxides' values were calculated beforehand in the DFT code, with the same PAW files. A threshold shift is the vacuum step of a blank, which is the same stack with a layer of HfO₂, less this stack's.", "check_against_measurements": "This method missed its check: for six elements, differences between mean shifts were 0.32 V off, where 0.25 was allowed and predicting no change gives 0.44. That supports a large change's direction, and not its size. The other quantities are unchecked. No measured shift was compared for Na. No measured shift was compared for Zr.", "limits": "There is no silicon channel, gate metal or fixed charge, and the layer was put at the interface by hand. The potentials have no explicit long-range electrostatics. PET-MAD's energies favour large dipoles more than r²SCAN's do, so it probably exaggerates differences between layers. The slab's free faces can set its gap. The melt's height is fixed by an assumed volume for each oxide, which the added thickness mostly repeats.", "note": "This is one small glass. Its step scatters from glass to glass by 0.6 to 1.2 V, depending on the layer, so only the mean of many is a prediction. A state's shares are as the DFT code divides it among the atoms, and another division would give other shares.", "zero_of_the_shifts": "The blank only adds HfO₂ to HfO₂, which should shift nothing, yet its vacuum step lies 0.26 ± 0.05 V from that of the stack with no layer, for an unknown cause. So the zero of these shifts is unsure by about that much, and those from the blank were mostly more negative than the measured ones.", "threshold_shift_of_all_cells_V": {"mean": -0.966, "standard_error": 0.083, "cells": 127, "mean_from_the_stack_with_no_layer": -0.701}, "r2SCAN": {"vacuum_step_hafnia_less_silica_eV": -1.662, "slab_gap_eV": 3.103, "highest_filled_state_shares": {"O": 0.93, "Si": 0.05, "Hf": 0.0, "Zr": 0.0, "Na": 0.02}, "lowest_empty_state_shares": {"O": 0.34, "Si": 0.01, "Hf": 0.07, "Zr": 0.58, "Na": 0.0}, "threshold_shift_V": -0.04, "largest_force_left_eV_per_angstrom": 0.112, "dopants": {"Na": {"effective_coordination_number": 3.85, "oxygen_bond_angstrom": 2.38, "share_of_its_oxygens_on_Si": 0.93, "share_of_its_oxygens_on_Hf": 0.27}, "Zr": {"effective_coordination_number": 5.08, "oxygen_bond_angstrom": 2.086, "share_of_its_oxygens_on_Si": 0.44, "share_of_its_oxygens_on_Hf": 0.56}}, "Si_O_Si_bridges": 41, "oxygens_on_one_Si": 14, "O_O_bonds": 0}, "structure_from_the_learned_potentials": {"cell_angstrom": [10.5, 10.5, 29.0], "elements": "O O O O O Si Si Si Si O Si Si O O O O O O O O Si Si O O Si Si O O O O Si O O Si Si O O Si O O Si Si Si Si O Si O O O O O O Si Si O O O Si O O O O O Si O O O O O Si O O Hf O Hf Hf Hf Hf O O O O O O O O O O O Hf O O O O O O O O O O O O O O Hf Hf Hf O O O O O Hf Hf Hf O O O O O Hf Hf Hf Hf Hf Hf O Hf O Hf Hf O O O O O Hf Hf O O Hf O O O Zr Na O Zr Na O O Na Na O O Zr O O Zr O O O", "tags": "011010011110010011100101011000111100001111111011100001110000000000111001221111211121211221222121121212211212212121211212122122221122111121222112111111111111111111", "positions_angstrom": [[1.5, 6.109, 8.801], [1.311, 1.052, 14.627], [0.024, 8.755, 12.607], [9.453, 1.032, 5.474], [10.349, 7.401, 15.641], [4.208, 8.184, 6.479], [9.647, 2.476, 6.269], [6.652, 6.175, 14.817], [9.777, 7.526, 11.838], [3.984, 9.464, 10.854], [7.969, 4.581, 9.702], [3.072, 6.487, 8.668], [7.533, 4.379, 8.17], [2.244, 5.607, 14.137], [8.498, 3.562, 5.856], [2.8, 2.696, 7.793], [2.573, 1.798, 10.198], [2.959, 3.868, 12.007], [5.49, 7.541, 11.783], [9.347, 2.106, 7.832], [7.524, 4.675, 6.584], [2.422, 4.104, 13.509], [7.769, 8.031, 7.913], [5.1, 2.848, 11.09], [6.704, 9.218, 7.943], [10.45, 6.472, 9.071], [7.098, 5.686, 10.548], [3.265, 4.152, 5.709], [8.193, 6.123, 6.2], [9.105, 8.671, 5.673], [3.538, 2.384, 11.504], [0.464, 5.266, 18.178], [9.294, 0.476, 9.942], [7.854, 1.421, 14.138], [9.963, 10.041, 5.986], [0.976, 9.902, 5.466], [5.645, 8.907, 6.758], [2.952, 1.328, 8.658], [8.138, 7.696, 11.856], [9.323, 2.12, 14.09], [6.845, 6.672, 11.808], [3.963, 7.88, 11.307], [0.358, 2.341, 14.562], [6.565, 2.17, 11.217], [9.507, 5.19, 9.526], [2.338, 2.895, 6.237], [7.499, 7.511, 15.106], [3.629, 6.809, 10.146], [7.658, 3.162, 10.488], [3.351, 7.867, 7.832], [0.69, 3.065, 6.104], [9.98, 10.101, 7.608], [4.397, 5.188, 6.347], [5.114, 10.265, 10.001], [5.92, 9.039, 9.334], [7.21, 1.743, 12.67], [5.934, 4.643, 6.144], [2.359, 10.478, 6.081], [3.961, 5.355, 7.915], [3.424, 9.337, 5.659], [2.252, 0.192, 7.713], [2.692, 1.472, 5.486], [4.458, 0.77, 8.922], [8.807, 7.499, 6.806], [10.143, 7.243, 7.669], [4.354, 6.725, 5.732], [10.292, 7.53, 10.295], [10.32, 6.282, 12.719], [8.065, 10.35, 14.527], [9.003, 0.622, 8.389], [7.481, 0.161, 7.96], [2.838, 7.757, 12.448], [3.939, 5.009, 23.105], [5.089, 3.258, 23.53], [0.106, 10.253, 18.588], [0.63, 7.108, 17.455], [2.391, 5.064, 19.391], [5.365, 0.015, 17.952], [10.339, 3.268, 23.534], [1.48, 10.018, 19.953], [5.427, 4.504, 17.411], [2.544, 3.908, 17.581], [2.647, 3.266, 23.481], [1.565, 6.971, 19.749], [5.41, 5.01, 21.716], [1.884, 8.816, 17.728], [4.023, 6.304, 19.416], [5.409, 8.511, 21.713], [10.336, 10.267, 23.529], [0.233, 3.265, 17.897], [7.894, 10.266, 23.479], [7.936, 8.515, 21.522], [5.41, 1.513, 21.711], [4.47, 1.78, 17.788], [2.644, 10.263, 23.476], [10.36, 10.088, 16.512], [5.076, 6.47, 15.355], [2.688, 1.518, 21.521], [0.943, 3.411, 13.504], [2.687, 8.517, 21.517], [4.059, 10.144, 16.175], [5.086, 10.262, 23.526], [5.084, 6.76, 23.529], [7.304, 4.872, 15.503], [7.016, 3.295, 16.802], [1.275, 10.268, 22.003], [3.108, 1.863, 19.225], [7.938, 5.014, 21.524], [10.335, 6.764, 23.53], [4.012, 3.677, 19.731], [7.893, 6.768, 23.479], [9.582, 8.147, 18.263], [6.528, 3.262, 22.004], [7.965, 1.554, 19.425], [1.278, 3.268, 22.005], [4.63, 8.432, 18.019], [1.68, 1.191, 17.763], [7.939, 1.517, 21.523], [6.557, 10.25, 19.77], [7.896, 3.265, 23.481], [5.57, 4.98, 19.424], [3.937, 8.511, 23.102], [9.187, 8.515, 23.107], [7.772, 8.542, 19.306], [6.524, 6.762, 22.005], [9.19, 5.014, 23.108], [2.643, 6.767, 23.472], [3.942, 1.512, 23.105], [6.738, 6.767, 19.782], [1.899, 10.436, 16.105], [6.526, 10.263, 22.004], [0.159, 8.517, 21.717], [1.409, 3.227, 19.802], [7.002, 1.365, 17.706], [7.257, 9.158, 17.387], [9.883, 1.661, 18.817], [9.191, 1.517, 23.108], [3.055, 8.511, 19.456], [0.16, 1.52, 21.718], [2.688, 5.012, 21.519], [1.273, 6.766, 22.001], [3.453, 3.511, 14.677], [6.742, 3.262, 19.845], [0.159, 5.016, 21.715], [1.326, 7.434, 13.7], [0.806, 0.005, 10.928], [8.672, 3.562, 17.761], [3.927, 8.039, 16.204], [8.143, 10.048, 11.559], [0.286, 3.123, 15.957], [2.282, 8.656, 15.077], [9.338, 4.836, 14.138], [4.589, 1.442, 14.494], [3.558, 1.296, 12.615], [6.837, 2.14, 15.165], [8.651, 8.932, 15.895], [8.977, 10.152, 19.714], [2.692, 6.491, 16.82], [3.659, 4.755, 16.225], [6.773, 5.842, 13.21], [3.909, 10.432, 19.421], [6.298, 0.626, 10.711]]}, "structure_after_r2SCAN": {"cell_angstrom": [10.5, 10.5, 29.0], "elements": "O O O O O Si Si Si Si O Si Si O O O O O O O O Si Si O O Si Si O O O O Si O O Si Si O O Si O O Si Si Si Si O Si O O O O O O Si Si O O O Si O O O O O Si O O O O O Si O O Hf O Hf Hf Hf Hf O O O O O O O O O O O Hf O O O O O O O O O O O O O O Hf Hf Hf O O O O O Hf Hf Hf O O O O O Hf Hf Hf Hf Hf Hf O Hf O Hf Hf O O O O O Hf Hf O O Hf O O O Zr Na O Zr Na O O Na Na O O Zr O O Zr O O O", "tags": "011010011110010011100101011000111100001111111011100001110000000000111001221111211121211221222121121212211212212121211212122122221122111121222112111111111111111111", "positions_angstrom": [[1.5, 6.109, 8.801], [1.156, 1.29, 14.341], [-0.003, 8.903, 12.515], [9.453, 1.032, 5.474], [10.396, 7.71, 15.437], [4.208, 8.184, 6.479], [9.647, 2.476, 6.269], [6.694, 6.452, 14.753], [9.767, 7.646, 11.769], [4.0, 9.489, 10.86], [7.974, 4.614, 9.691], [3.072, 6.487, 8.668], [7.533, 4.379, 8.17], [2.256, 5.75, 14.093], [8.498, 3.562, 5.856], [2.8, 2.696, 7.793], [2.523, 1.828, 10.167], [2.959, 4.005, 11.882], [5.484, 7.558, 11.786], [9.347, 2.106, 7.832], [7.524, 4.675, 6.584], [2.405, 4.267, 13.375], [7.769, 8.031, 7.913], [5.022, 2.918, 10.872], [6.704, 9.218, 7.943], [10.458, 6.485, 9.066], [7.108, 5.727, 10.531], [3.265, 4.152, 5.709], [8.193, 6.123, 6.2], [9.105, 8.671, 5.673], [3.497, 2.494, 11.409], [0.391, 5.612, 17.928], [9.278, 0.5, 9.947], [7.763, 1.746, 14.031], [9.963, 10.041, 5.986], [0.976, 9.902, 5.466], [5.645, 8.907, 6.758], [2.952, 1.328, 8.658], [8.129, 7.808, 11.757], [9.219, 2.402, 13.734], [6.87, 6.745, 11.764], [3.96, 7.902, 11.294], [0.226, 2.591, 14.308], [6.471, 2.256, 11.126], [9.51, 5.211, 9.533], [2.338, 2.895, 6.237], [7.536, 7.811, 14.917], [3.634, 6.822, 10.141], [7.638, 3.2, 10.466], [3.351, 7.867, 7.832], [0.69, 3.065, 6.104], [9.98, 10.101, 7.608], [4.397, 5.188, 6.347], [5.125, 10.28, 10.002], [5.931, 9.053, 9.341], [6.921, 1.955, 12.664], [5.934, 4.643, 6.144], [2.359, 10.478, 6.081], [3.961, 5.355, 7.915], [3.424, 9.337, 5.659], [2.252, 0.192, 7.713], [2.692, 1.472, 5.486], [4.458, 0.77, 8.922], [8.807, 7.499, 6.806], [10.143, 7.243, 7.669], [4.354, 6.725, 5.732], [10.313, 7.577, 10.251], [10.299, 6.431, 12.69], [7.983, 10.687, 14.438], [9.003, 0.622, 8.389], [7.481, 0.161, 7.96], [2.831, 7.804, 12.425], [3.861, 5.411, 22.839], [5.011, 3.66, 23.264], [0.092, 10.626, 18.323], [0.598, 7.469, 17.283], [2.317, 5.451, 19.125], [5.351, 0.375, 17.726], [10.261, 3.67, 23.268], [1.437, 10.425, 19.706], [5.297, 4.928, 17.206], [2.436, 4.241, 17.31], [2.569, 3.668, 23.215], [1.459, 7.374, 19.461], [5.331, 5.412, 21.45], [1.812, 9.214, 17.507], [3.918, 6.739, 19.226], [5.33, 8.913, 21.448], [10.257, 10.669, 23.263], [0.204, 3.602, 17.654], [7.816, 10.668, 23.214], [7.858, 8.917, 21.256], [5.332, 1.915, 21.445], [4.549, 2.215, 17.558], [2.566, 10.665, 23.211], [10.334, 10.427, 16.266], [5.099, 6.79, 15.154], [2.61, 1.92, 21.256], [0.892, 3.669, 13.316], [2.608, 8.919, 21.251], [4.057, 10.504, 15.959], [5.008, 10.664, 23.26], [5.006, 7.162, 23.263], [7.346, 5.241, 15.583], [6.876, 3.62, 16.784], [1.196, 10.67, 21.738], [3.089, 2.262, 18.929], [7.859, 5.416, 21.258], [10.257, 7.166, 23.264], [3.919, 4.098, 19.461], [7.814, 7.17, 23.214], [9.462, 8.496, 17.939], [6.45, 3.664, 21.738], [8.024, 1.999, 19.169], [1.2, 3.67, 21.74], [4.576, 8.792, 17.796], [1.692, 1.568, 17.467], [7.861, 1.919, 21.257], [6.485, 10.587, 19.547], [7.818, 3.667, 23.215], [5.474, 5.419, 19.186], [3.859, 8.913, 22.836], [9.109, 8.917, 22.842], [7.699, 8.931, 19.064], [6.446, 7.164, 21.739], [9.112, 5.416, 22.842], [2.565, 7.169, 23.207], [3.864, 1.914, 22.839], [6.654, 7.168, 19.543], [1.884, 10.764, 15.823], [6.447, 10.665, 21.738], [0.08, 8.919, 21.452], [1.356, 3.619, 19.548], [7.042, 1.637, 17.511], [7.134, 9.495, 17.152], [9.969, 2.017, 18.65], [9.113, 1.919, 22.843], [3.005, 8.905, 19.208], [0.082, 1.922, 21.452], [2.61, 5.414, 21.254], [1.194, 7.168, 21.735], [3.421, 3.668, 14.543], [6.634, 3.675, 19.535], [0.08, 5.418, 21.45], [1.267, 7.618, 13.66], [0.779, 0.263, 11.036], [8.583, 3.781, 17.742], [3.956, 8.384, 15.97], [8.134, 10.159, 11.622], [0.052, 3.344, 15.716], [2.296, 8.984, 14.869], [9.184, 5.009, 14.025], [4.708, 1.736, 14.333], [3.539, 1.45, 12.559], [6.863, 2.569, 15.082], [8.622, 9.247, 15.764], [8.927, 10.537, 19.404], [2.668, 6.867, 16.613], [3.568, 5.088, 15.959], [6.889, 5.947, 13.191], [3.853, 10.837, 19.145], [6.29, 0.677, 10.699]]}, "run_times": ["melt and quench of 2 cells with the learned potential PET-MAD, 64 runs (162 atoms): 2,088 to 6,656 s each on 4 vCPUs (AMD EPYC, Intel Xeon).", "r²SCAN relaxation, 127 runs (162 atoms): 109 to 982 s each on 16 vCPUs (AMD EPYC, Intel Xeon).", "HSE06 single point, 4 runs (162 atoms): 477 to 1,001 s each on 16 vCPUs (AMD EPYC, Intel Xeon)."]}